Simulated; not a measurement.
{"formula": "LiErO2", "space_group": "I4_1/amd", "property": "Seebeck coefficient against doping and temperature", "of": {"carriers": "holes"}, "method": {"name": "Boltzmann equation at a constant relaxation time, on r²SCAN's bands with spin–orbit coupling", "program": "VASP 6.6.1 and BoltzTraP2 26.3.1", "known_error": "In our only tests with gaps over 1 eV in r²SCAN, on three oxides and TiCoSb, whose gaps reach 2.2 eV, it fell short of all 14 measured coefficients, typically by a third."}, "notes": ["The bands are VASP's, with its own PAW files, since our DFT code can't give spin–orbit coupling with the PAW files that we made to hold 4f in the core. So their gap without the coupling can differ from the ground state's.", "BoltzTraP2 interpolated the bands from 394 k-points that symmetry leaves distinct, and misses further points near the edges by about 1 meV.", "Each mass is that of one parabolic band with as many holes and the same conductivity or Seebeck coefficient.", "While one sign of carrier conducts, the coefficient depends on how the relaxation time changes with energy, and not on its length. The second set of values has scattering in proportion to the density of states, which in doped crystals missed measurements by more, nearly always falling short, and sometimes had the wrong sign.", "Doping only moves the Fermi level in the static crystal's bands, which is crude at 10²¹ per cm³. Phonon drag and polarons are left out, and whether the crystal can be so doped or so heated isn't calculated.", "The remaining notes are on the crystal's structure and ground state.", "A real form can lie above another if it is made at high pressure or temperature. DFT can also misrank two forms, as r²SCAN puts rutile above anatase, and hcp Co above bcc.", "Er is calculated as trivalent, with its 4f electrons held in the core, so their moment and levels are left out. Its PAW file is pslibrary's, regenerated with an added f projector that was set by agreement with VASP.", "The gap in r²SCAN is usually too narrow, but the 4f levels that are left out, above all Pr's and Tb's, can really lie inside a wide gap, and make the real one narrower still."], "caution": "Some of these results are doubtful; see the notes after them.", "values": {"net_doping_per_cm3": [1e+18, 1e+19, 1e+20, 1e+21], "seebeck_coefficient_microvolt_per_K": {"300 K": [688, 491, 304, 153], "600 K": [796, 598, 400, 207], "900 K": [828, 630, 431, 233]}, "seebeck_coefficient_with_scattering_by_density_of_states_microvolt_per_K": {"300 K": [567, 371, 192, 100], "600 K": [728, 530, 338, 178], "900 K": [790, 592, 395, 207]}, "seebeck_coefficient_by_axis_microvolt_per_K": {"a": {"300 K": [688, 491, 304, 153], "600 K": [796, 597, 400, 207], "900 K": [827, 628, 430, 231]}, "c": {"300 K": [620, 424, 238, 105], "600 K": [840, 643, 452, 308], "900 K": [995, 799, 602, 415]}}, "conductivity_over_relaxation_time_1e18_per_ohm_m_s": {"300 K": [0.025, 0.25, 2.5, 25], "600 K": [0.025, 0.25, 2.5, 25], "900 K": [0.024, 0.24, 2.4, 23]}, "conductivity_over_relaxation_time_by_axis_1e18_per_ohm_m_s": {"a": {"300 K": [0.037, 0.37, 3.7, 38], "600 K": [0.038, 0.38, 3.8, 38], "900 K": [0.035, 0.35, 3.5, 35]}, "c": {"300 K": [0.0004, 0.004, 0.036, 0.24], "600 K": [0.0003, 0.003, 0.029, 0.28], "900 K": [0.00049, 0.0049, 0.049, 0.54]}}, "fermi_level_below_the_valence_band_top_eV": {"300 K": [-0.13, -0.07, 0.0, 0.08], "600 K": [-0.33, -0.21, -0.09, 0.05], "900 K": [-0.55, -0.37, -0.19, 0.0]}, "conductivity_mass_in_electron_masses": {"300 K": [1.1, 1.1, 1.1, 1.1], "600 K": [1.1, 1.1, 1.1, 1.1], "900 K": [1.2, 1.2, 1.2, 1.2]}, "seebeck_mass_in_electron_masses": {"300 K": [4.5, 4.6, 4.9, 6.3], "600 K": [5.2, 5.2, 5.2, 5.1], "900 K": [4.4, 4.4, 4.4, 4.2]}, "highest_power_factor_over_relaxation_time_1e10_W_per_m_K2_s": {"300 K": 59, "600 K": 110, "900 K": 130}, "doping_at_that_power_factor_per_cm3": {"300 K": 1e+21, "600 K": 1e+21, "900 K": 1e+21}, "seebeck_coefficient_at_that_power_factor_microvolt_per_K": {"300 K": 153, "600 K": 207, "900 K": 233}, "gap_of_these_bands_eV": 4.99}, "structure": {"origin_choice": 2, "cell": {"a": 4.384, "c": 10.214}, "sites": [["Li", "4a", 0, 0.75, 0.125], ["Er", "4b", 0, 0.25, 0.375], ["O", "8e", 0, 0.25, 0.1525]], "relaxed_in": "r²SCAN", "starting_structure": "a measured one from the Crystallography Open Database"}, "ground_state": {"method": "r²SCAN", "program": "our DFT code", "energy_above_hull_meV_per_atom": 18, "magnetic_order_without_4f_moments": "none"}, "notes_on_the_results": {"notes": ["The bands have a gap of 4.99 eV, against a gap of 5.06 eV without spin–orbit coupling. The 4f electrons of Er are held in the core. That leaves out their moments, which would scatter the carriers, and their levels, which may lie in the gap and trap them.", "Within 0.3 eV of their top, the valence bands have maxima at Γ (one valley), at the zone-boundary point k = (0, 0, 1) (one valley, 0.05 eV lower) and at the zone-boundary point k = (0.5, 0.5, 0) (2 valleys, shared by 2 bands, 0.29 eV lower). Here k is in the reciprocal axes of the conventional cell. Valleys with a barrier of under 15 meV between them count as one.", "The values without an axis are for grains of all orientations side by side. It can conduct under 5% as well along c as it does at best, so the coefficient there is of little use.", "The highest power factor is sought among the dopings of 10¹⁷ to 10²¹ per cm³ that give the coefficient the carriers' own sign, and leave the Fermi level within 0.5 eV of the gap. At 300, 600 and 900 K it is still rising at one of those limits.", "The remaining notes are on the crystal's structure and ground state.", "The crystal lies 18 meV per atom above another structure of this formula, one built by analogy with a form of LiDyO₂, in space group Pnma."]}, "run_times": {"this_property": ["VASP, r²SCAN single point, 2 runs (8 atoms): 34 s (75 k-points, light settings) and 72 s (200 k-points) on 4 vCPUs (Intel Xeon).", "VASP, r²SCAN single point with band energies (8 atoms, 128 k-points, bands at 71 k-points): 3.0 min on 4 vCPUs (Intel Xeon).", "VASP, r²SCAN+SOC single point with band energies, 3 runs (8 atoms, 128 k-points): from 9.6 min (bands at 48 k-points) to 21 min (bands at 251 k-points) on 16 vCPUs, summing to 46 min.", "BoltzTraP2, band interpolation and Boltzmann transport (8 atoms, 20 bands, 394 irreducible k-points): 12 s on 4 vCPUs (Intel Xeon).", "BoltzTraP2, band interpolation and search for valleys (8 atoms, 20 bands, 394 irreducible k-points): 4 s on 4 vCPUs (Intel Xeon).", "Together these used 13 vCPU-hours."]}}